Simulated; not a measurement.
{"formula": "Ti5Ir4In", "space_group": "P4/mmm", "property": "magnetic moments under pressure", "method": {"name": "r²SCAN, from cells of slightly less and more volume with the shape and atoms relaxed, at 0 K", "program": "dft", "known_error": "In our tests of r²SCAN on three strongly magnetic metals, the net moment's fall with pressure was within 12% of the measured one in two of them, but three times too small in YFe₂, and in 29 crystals whose d ln m/d ln V was 1 or more, another meta-GGA found no magnetic order in half, and typically differed by a factor of two in the rest."}, "notes": ["The values leave out spin–orbit coupling.", "The remaining notes are on the crystal's structure and ground state.", "r²SCAN can give a metal moments that are too large, or that the real one lacks, and can choose the wrong order."], "values": {"log_moment_slope_with_log_volume": 3.89, "hydrostatic_bulk_modulus_GPa": 181}, "structure": {"cell": {"a": 2.934, "c": 18.354}, "sites": [["Ti", "1a", 0, 0, 0], ["Ti", "2g", 0, 0, 0.1892], ["Ti", "2g", 0, 0, 0.3764], ["Ir", "2h", 0.5, 0.5, 0.1002], ["Ir", "2h", 0.5, 0.5, 0.2797], ["In", "1d", 0.5, 0.5, 0.5]], "relaxed_in": "r²SCAN", "starting_structure": "a calculated one from the Alexandria database"}, "ground_state": {"method": "r²SCAN", "program": "dft", "energy_above_hull_meV_per_atom": 22, "magnetic_order": "ferrimagnetic", "kind_of_order_is_decided_in_this_method": false}, "notes_on_the_results": {"notes": ["With 2% less and more volume (steps of 0.02 in ln V), and the shape and atoms relaxed, in the same magnetic order, the pressure changes by +3.82 and −3.44 GPa, which is a bulk modulus of 181 GPa. Each 1% of volume changes a by 0.31% and c by 0.37%.", "The integral of the spin density's size, which is 0.23 μB per atom, changes by −8.18% when squeezed and by +7.36% when stretched, so d ln m/d ln V is 3.89. The net moment changes by −0.068 and +0.059 μB per formula unit."]}, "run_times": {"this_property": ["r²SCAN relaxation in a fixed cell, 7 runs (10 atoms, 576 k-points, spin-polarised): from 41 s (3 steps) to 3.2 min (5 steps) on 16 vCPUs, summing to 11 min."]}}